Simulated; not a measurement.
{"formula": "NiMn(SeO4)2", "space_group": "P-3m1", "property": "magnetic ground state among collinear orders", "method": {"name": "r²SCAN+U (U = 2.4 eV on Ni and 1.7 eV on Mn)", "program": "dft", "known_error": "On oxides and halides with a U in our tests, it told rightly whether a magnet has a net moment or is an antiferromagnet in 158 of 184, missed measured ordered moments by 0.3 μB on average, and gave an order to 10 of 11 that really have none. Its competing phases and elements may have used any of our builds. Put on one zero, their energies agreed within 0.13 meV per atom in nine of ten, but about one magnetic run in fifty ended in another state."}, "notes": ["The moments are spins alone, and a site's is that within a sphere whose radius is about 0.4 of its atom's shortest bond.", "In our tests on oxides, the gap in r²SCAN with a U missed measured ones by 0.5 eV on average, and was about as often too wide as too narrow."], "caution": "Some of these results are doubtful; see the notes after them.", "structure": {"cell": {"a": 5.355, "c": 6.209}, "sites": [["Ni", "1a", 0, 0, 0], ["Mn", "1b", 0, 0, 0.5], ["Se", "2d", "1/3", "2/3", 0.3024], ["O", "2d", "1/3", "2/3", 0.5616], ["O", "6i", 0.163, 0.837, 0.2223]], "relaxed_in": "r²SCAN+U (U = 2.4 eV on Ni and 1.7 eV on Mn)", "starting_structure": "a calculated one from the Alexandria database"}, "values": {"magnetic_order": "antiferromagnetic", "kind_of_order_is_decided_in_this_method": true, "net_moment_μB_per_formula_unit": 0.0, "site_moments_μB": {"Ni": [1.73, -1.73], "Mn": [4.41, -4.41]}, "list_of_orders": [{"order": "the ground state's order (spins opposed in all of the Mn–Ni pairs at 3.10 Å and 2/3 of the Ni–Ni pairs at 5.35 Å)", "energy_meV_per_magnetic_atom": -3.3}, {"order": "spins opposed in half of the Mn–Ni pairs at 3.10 Å and 2/3 of the Ni–Ni pairs at 5.35 Å", "energy_meV_per_magnetic_atom": -2.8}, {"order": "spins opposed in none of the Mn–Ni pairs at 3.10 Å and 2/3 of the Ni–Ni pairs at 5.35 Å", "energy_meV_per_magnetic_atom": -2.3}, {"order": "Mn opposed to Ni (spins opposed in all of the Mn–Ni pairs at 3.10 Å and none of the Ni–Ni pairs at 5.35 Å)", "energy_meV_per_magnetic_atom": -0.8}, {"order": "parallel spins", "energy_meV_per_magnetic_atom": 0}]}, "ground_state": {"method": "r²SCAN+U", "program": "dft", "energy_above_hull_meV_per_atom": 136}, "notes_on_the_results": {"notes": ["By their coarse meshes of k-points, the list's energies can be several meV off.", "Spins are opposed in all of the Mn–Ni pairs at 3.10 Å. The spins form alternating (012) layers, 2.6 Å apart.", "This is the lowest state found from six collinear starts. The list's distances and energies, per Ni or Mn atom, are from rougher runs with fewer k-points, on the structure relaxed from parallel spins. With the full k-points, and relaxed only where that promised a gain, this state lies 3.2 meV per Ni or Mn atom below parallel spins. Relaxing this order promised next to no gain, so its structure is the one to which the parallel start relaxed. The list leaves out further states, from −0.5 up."]}}